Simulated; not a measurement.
{"formula": "C14H8S2", "space_group": "P2_1/c", "property": "relaxed structure and formation energy", "method": {"name": "r²SCAN+rVV10", "program": "dft", "known_error": "On molecular and organic crystals with hydrogen in our tests, none with a Hubbard U, it put 14 formation energies 0.1 eV per atom below their measured enthalpies, and made volumes 5% too small, on average. Its competing phases and elements may have used any of our builds. Put on one zero, their energies agreed within 0.13 meV per atom in nine of ten, but about one magnetic run in fifty ended in another state."}, "notes": ["A learned potential took the relaxation's first steps, and DFT finished it. No distortion of lower symmetry was looked for, except any that an order of spins or orbitals brings, so the crystal may be unstable against one.", "The hull is built from a list of measured and predicted phases of these elements, in the same method. Most of those were relaxed by a learned potential and then loosely by DFT, which in a few left the potential's cell as it was.", "The formation energy leaves out zero-point energy, which matters with so much hydrogen.", "The cohesive energy is relative to free atoms, and not to free molecules.", "An organic compound can lie far above the hull and still keep, since its bonds change only over high barriers.", "The groups are judged by their atoms' distances, and leave out bonds to metals.", "A label such as C1 counts that element's sites, in the structure's order.", "The formation energy is relative to graphite, H₂ molecules and orthorhombic S₈.", "Our list of phases has no other structure of this formula, so none was compared.", "In a crystal of molecules, the gap in r²SCAN+rVV10 was typically 35 to 45% narrower than by G₀W₀ in our tests."], "structure": {"cell": {"a": 11.681, "b": 5.837, "c": 7.829, "beta": 105.75}, "sites": [["C", "4e", 0.0254, 0.0958, 0.4734], ["C", "4e", 0.152, 0.0905, 0.5186], ["C", "4e", 0.1943, 0.6153, 0.1106], ["C", "4e", 0.234, 0.2464, 0.4839], ["C", "4e", 0.3154, 0.6642, 0.1686], ["C", "4e", 0.3542, 0.1961, 0.54], ["C", "4e", 0.3947, 0.5073, 0.132], ["H", "4e", 0.2032, 0.0958, 0.9134], ["H", "4e", 0.3459, 0.6784, 0.7401], ["H", "4e", 0.4177, 0.1844, 0.0114], ["H", "4e", 0.4892, 0.5444, 0.1742], ["S", "4e", 0.0802, 0.7098, 0.639]], "relaxed_in": "r²SCAN+rVV10", "before_relaxation": {"source": "a measured one from the Crystallography Open Database", "space_group": "P2_1/c", "cell": {"a": 11.809, "b": 5.854, "c": 7.96, "beta": 105.99}, "sites": [["C", "4e", 0.0249, 0.0937, 0.4725], ["C", "4e", 0.1511, 0.0884, 0.5173], ["C", "4e", 0.193, 0.6146, 0.1112], ["C", "4e", 0.2325, 0.2419, 0.4815], ["C", "4e", 0.3132, 0.6628, 0.1694], ["C", "4e", 0.3511, 0.1927, 0.5385], ["C", "4e", 0.3914, 0.508, 0.1321], ["H", "4e", 0.2062, 0.1214, 0.9185], ["H", "4e", 0.3406, 0.7014, 0.733], ["H", "4e", 0.4064, 0.2037, 0.0139], ["H", "4e", 0.4735, 0.538, 0.1705], ["S", "4e", 0.0795, 0.7127, 0.6413]]}}, "values": {"formation_energy_eV_per_atom": 0.053, "energy_above_hull_meV_per_atom": 160, "cohesive_energy_eV_per_atom": 5.48, "band_gap_eV": 2.78, "gap_is_direct": true, "least_direct_gap_eV": 2.78, "density_g_per_cm3": 1.55, "volume_Å3_per_atom": 10.7, "magnetic_order": "none", "covalent_groups_of_non_metals_per_formula_unit": {"C14H8S2": 1}, "dimensions_of_bonding": 0, "is_polar": false, "nearest_neighbours_Å": {"C–H": 1.08, "C–C": 1.38, "C–S": 1.73}, "neighbours": {"C1 and C3": "2 C at 1.38 to 1.42 Å (114 to 121° apart) and 1 S at 1.73 to 1.74 Å", "C2": "3 C (1 at 1.40 and 2 at 1.42 Å)", "C4, C5, C6 and C7": "1 H at 1.08 Å and 2 C at 1.38 to 1.40 Å (C–C–C 118 to 121°)", "H1, H2, H3 and H4": "1 C at 1.08 Å", "S": "2 C at 1.73 and 1.74 Å (91° apart)"}, "lowest_mixture_of_other_formulas": [{"formula": "C", "share_of_atoms": 0.5}, {"formula": "CH4", "space_group": "I-43m", "share_of_atoms": 0.417, "formation_energy_eV_per_atom": -0.258, "structure_is_from": "the Materials Project"}, {"formula": "S", "share_of_atoms": 0.083}], "energy_above_that_mixture_meV_per_atom": 160}, "measured": ["Measured at 123 K: a = 11.809 Å, b = 5.854 Å, c = 7.960 Å and β = 105.99° (Journal of Materials Chemistry C, 2015; COD 7234005). The relaxed volume is 2.9% smaller. In the measured cell, the relaxed fractional coordinates put every atom but H within 0.04 Å of its measured place, and every H within 0.19 Å. A measured place of H is often rough, above all where it was found with X-rays, which hardly see H and put it too near the atom that it is bonded to.", "Measured: optical gap 3.25 eV (powder, absorption edge in diffuse reflectance).", "Measured: volume 11.02 Å³/atom (123 K, diffraction).", "Measured: volume 11.53 Å³/atom (293 K, diffraction)."], "notes_on_the_results": {"notes": ["The strongest bonds, judged by their lengths, form separate C₁₄H₈S₂ groups, and the shortest contact between those is H–H at 2.27 Å. Between atoms other than H it is C–S at 3.35 Å.", "No moments survive from a start with parallel spins.", "The band gap is direct, at Γ. The valence bands are as high at the zone-boundary point k = (0.5, 0, 0), to within 0.01 eV. Here k is in the reciprocal axes of the conventional cell."]}, "run_times": {"relaxation_and_ground_state": ["The learned potential PET-MAD, first guess at the structure, which DFT may not use (48 atoms): 28 s on 4 vCPUs (AMD EPYC).", "r²SCAN+rVV10 single point (48 atoms, 18 k-points, spin-polarised): 14 s on 16 vCPUs (AMD EPYC).", "r²SCAN+rVV10 relaxation, 2 runs (48 atoms): 18 s (80 k-points, 2 steps) and 22 s (18 k-points, 13 steps) on 16 vCPUs (AMD EPYC).", "r²SCAN+rVV10 single point with band energies, 2 runs (48 atoms, 18 k-points): 7 s (bands at 11 k-points) and 20 s (bands at 72 k-points) on 16 vCPUs (AMD EPYC).", "Together these used 23 vCPU-minutes."]}}